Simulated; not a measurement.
{"formula": "Cr2RuPt9", "space_group": "P4/mmm", "property": "relaxed structure and formation energy", "method": {"name": "r²SCAN", "program": "our DFT code", "known_error": "On magnetic metals in our tests, it missed measured formation enthalpies by 0.08 eV per atom and volumes by 2% on average. Its competing phases and elements may have used any of our builds. Put on one zero, their energies agreed within 0.13 meV per atom in nine of ten, but about one magnetic run in fifty ended in another state."}, "notes": ["A learned potential took the relaxation's first steps, and DFT finished it. No distortion of lower symmetry was looked for, except any that an order of spins or orbitals brings, so the crystal may be unstable against one.", "The values with spin–orbit coupling rest on a further run, with no atom moved and the spins started along c. All the others leave it out. In our tests on six compounds, our DFT code and VASP differed by 0.01 eV per atom on average in the coupling's effect on the formation energy.", "The hull is built from a list of measured and predicted phases of these elements, in the same method. Most of those were relaxed by a learned potential and then loosely by DFT, which in a few left the potential's cell as it was.", "In our tests the cohesive energies of 22 transition metals missed by 0.4 eV per atom on average, and a compound carries its elements' errors in proportion.", "The states at the Fermi level are averaged over about 0.1 eV.", "A label such as Pt1 counts that element's sites, in the structure's order.", "The formation energy is relative to antiferromagnetic bcc Cr, hcp Ru and fcc Pt.", "Our list of phases has no other structure of this formula, so none was compared.", "r²SCAN puts the magnetic metals Cr, Fe and Co too low in energy beside many of their compounds, so one that has been made can seem unstable, most of all where that element is among its competing phases. In our tests, the formation energies of CoSb, Co₂P, Zr₂Co, HfCo₂, FeGe, FeSi and Cr₃Si lay about 0.1 to 0.2 eV per atom above measured ones, but those of Pt's alloys with Cr or Fe (CrPt₃, FePt, FePt₃ and Fe₃Pt) lay about as far below.", "The magnetic orders were compared without spin–orbit coupling, which is strong on Ru, and can change which is lowest.", "r²SCAN can give a metal moments that are too large, or that the real one lacks, and can choose the wrong order."], "structure": {"cell": {"a": 3.907, "c": 11.742}, "sites": [["Cr", "2g", 0, 0, 0.3357], ["Ru", "1a", 0, 0, 0], ["Pt", "1c", 0.5, 0.5, 0], ["Pt", "2e", 0, 0.5, 0.5], ["Pt", "2h", 0.5, 0.5, 0.3335], ["Pt", "4i", 0, 0.5, 0.1679]], "relaxed_in": "r²SCAN", "before_relaxation": {"source": "a calculated one from the Alexandria database", "space_group": "P4/mmm", "cell": {"a": 3.921, "c": 11.811}, "sites": [["Cr", "2g", 0, 0, 0.3345], ["Ru", "1a", 0, 0, 0], ["Pt", "1c", 0.5, 0.5, 0], ["Pt", "2e", 0, 0.5, 0.5], ["Pt", "2h", 0.5, 0.5, 0.3341], ["Pt", "4i", 0, 0.5, 0.1685]]}}, "values": {"formation_energy_eV_per_atom": -0.202, "energy_above_hull_meV_per_atom": 35, "cohesive_energy_eV_per_atom": 5.57, "band_gap_eV": 0.0, "states_at_fermi_level_per_eV_per_atom": 1.23, "unenhanced_sommerfeld_coefficient_mJ_per_K2_per_mol_of_atoms": 2.91, "density_g_per_cm3": 18.16, "volume_Å3_per_atom": 14.94, "magnetic_order": "ferrimagnetic", "kind_of_order_is_decided_in_this_method": true, "net_moment_μB_per_formula_unit": 2.8, "formation_energy_with_spin_orbit_eV_per_atom": -0.192, "band_gap_with_spin_orbit_eV": 0.0, "states_at_fermi_level_with_spin_orbit_per_eV_per_atom": 1.2, "dimensions_of_bonding": 3, "is_polar": false, "nearest_neighbours_Å": {"Cr–Pt": 2.75, "Pt–Pt": 2.76, "Ru–Pt": 2.76}, "neighbours": {"Cr": "12 Pt (4 at 2.75, 4 at 2.76 and 4 at 2.77 Å) [cuboctahedron]", "Ru": "12 Pt (4 at 2.76 and 8 at 2.78 Å) [cuboctahedron]", "Pt1": "4 Ru at 2.76 Å and 8 Pt at 2.78 Å [cuboctahedron]", "Pt2": "4 Cr at 2.75 Å and 8 Pt at 2.76 Å [cuboctahedron]", "Pt3": "8 Pt at 2.76 Å and 4 Cr at 2.76 Å [cuboctahedron]", "Pt4": "8 Pt (6 at 2.76 and 2 at 2.78 Å), 2 Cr at 2.77 Å and 2 Ru at 2.78 Å [cuboctahedron]"}, "shortest_distances_of_other_pairs_Å": {"Cr–Cr": 3.86, "Ru–Ru": 3.91, "Cr–Ru": 3.94}, "lowest_mixture_of_other_formulas": [{"formula": "CrPt5", "space_group": "Cmmm", "share_of_atoms": 0.5, "formation_energy_eV_per_atom": -0.239, "structure_is_from": "Alexandria"}, {"formula": "CrPt3", "space_group": "Pm-3m", "share_of_atoms": 0.333, "formation_energy_eV_per_atom": -0.334, "structure_is_from": "the Materials Project"}, {"formula": "RuPt", "space_group": "P4/nmm", "share_of_atoms": 0.167, "formation_energy_eV_per_atom": -0.037, "structure_is_from": "Alexandria"}], "energy_above_that_mixture_meV_per_atom": 35}, "run_times": {"relaxation_and_ground_state": ["The learned potential PET-OMat, first guess at the structure, which DFT may not use (12 atoms): 10 s on 4 vCPUs (AMD EPYC).", "Our DFT code, r²SCAN single point, 8 runs (12 atoms, spin-polarised): from 16 s (50 k-points) to 44 s (243 k-points, light settings) on 4 vCPUs (Intel Xeon), summing to 3.7 min.", "Our DFT code, r²SCAN single point, 13 runs (spin-polarised): from 11 s to 51 s (both of those: 12 atoms, 486 k-points) on 16 vCPUs, summing to 6.3 min.", "Our DFT code, r²SCAN relaxation, 5 runs (spin-polarised): from 17 s (12 atoms, 196 k-points, 4 steps) to 41 s (24 atoms, 100 k-points, 5 steps) on 16 vCPUs (Intel Xeon), summing to 2.6 min.", "Our DFT code, r²SCAN single point with band energies (12 atoms, 486 k-points, bands at 126 k-points, spin-polarised): 44 s on 16 vCPUs (Intel Xeon).", "Our DFT code, r²SCAN single point with density of states (12 atoms, 128 k-points, 1,024-point k-mesh for the density of states, spin-polarised): 20 s on 16 vCPUs (Intel Xeon).", "Our DFT code, r²SCAN+SOC single point with density of states (12 atoms, 128 k-points, 1,024-point k-mesh for the density of states): 45 s on 16 vCPUs (AMD EPYC).", "Together these used 3.1 vCPU-hours."]}}